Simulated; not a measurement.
{"series": "Cl atoms in place of O in amorphous Ga₂O₃", "what_changes": "the site, named by the metals about the O that was taken out", "about": "These values are gathered from the members' own records, and the series may have further members that aren't given here. A pair of members is compared in the methods that have both. The methods disagree on it if two put it in opposite orders, each by more than any stated margin, and it's otherwise too close to tell if one is within that margin. Signs are counted likewise. A percentage is null where the mean size is within the margin. Agreement between methods doesn't show that they're right.", "quantities": [{"quantity": "the level (+1/−1) from the conduction edge, in eV", "methods_and_checks": ["Plane-wave PAW DFT in our DFT code, in periodic amorphous cells of about 72 metal atoms that a learned potential quenched and r²SCAN relaxed. r²SCAN found the structures, and the hybrids are single points there. DD-PBE0 has 1/ε∞ of exact exchange, and HISS is a double range-separated hybrid. Each site is an O that was chosen at random, apart from its cell's others. \"HSE06, relaxed\" is no single point, but has each structure converged again in HSE06. At each charge DFT relaxed starting structures about the site. Where a first round of those gave a form of the wanted sort, with an even number of electrons, a learned potential proposed more. The lowest form of that sort was taken, which needn't be the lowest in the cell. Where hops were searched, it then settled, step by step, into any lower minimum that it reaches with its charge kept, either over less than 0.2 eV or, if that minimum is no hop away, by a way no higher than its lowest hop. The film wasn't annealed about it. At +1 it's the ion Cl⁻ at the chosen O's site, or within 2.5 Å of it. At −1, r²SCAN searched for a form that traps two further electrons on metals, of which one lies within 4.2 Å of that site or of the ion. Where there is none, or the level (+1/−1) lies over the conduction edge, it's a shallow donor as far as this search shows, and any such trap is at most metastable. Its starts had the ion at or beside its site, so that form and level are for an ion that has had no time to diffuse away. Parting into a neutral vacancy and a distant ion is often lower, and is estimated apart, where both were calculated. That adds the vacancy's formation energy to that of the added ion that is its cell's lowest in r²SCAN, with no interaction or barrier. Charge 0 wasn't searched, since all three traps of one electron that we tested gave it to the band in a larger cell. A formation energy has the Fermi level at the same method's conduction edge, counts Cl from ½Cl₂ and O from ½O₂ at rest, and has Kumagai and Oba's correction for a charge's images. A level (q/q′) is the Fermi level at which those charges' lowest forms tie. Unless they say otherwise, levels are counted from the same method's conduction edge in the perfect cell, with its atoms at rest, so a positive one is in the band. The valence edge is that cell's highest filled level, and a level under it means that the holes would rather be in the band. Two charges' forms may lie at different places, and what is calculated from both then includes the energy of that move. A site that has no such form, as one that traps nothing, has no value. At 30 sites of ten such defects in three compositions, r²SCAN's search was repeated with up to twice the starts and other random shakes. Of their 55 forms, 51 kept their energy within 0.05 eV. The other four differed by 0.3 to 0.5 eV (20 to 35% of r²SCAN's mean gap), two each way, so a search can miss a lower form. The two that fell were among the five traps beside F or Cl, so the level (+1/−1) may well be too high, there by 0.15 eV. In cells four times as large, relaxed again in r²SCAN at the lower cutoff and with no new search, 55 formation energies moved by 0.13 eV, and 39 levels by 0.12 (root mean squares; both about 9% of that gap). Those of charged added O, of two holes and of two trapped electrons moved by up to 0.5. At the same structures, 16 r²SCAN levels differed in VASP by 0.04 eV, and 47 formation energies by 0.08 (root mean squares; 3 and 6% of that gap). At 15 sites this defect's formation energy at +1 was higher there, by 0.13 eV (9%) on average, for a reason that we haven't traced. From each method's conduction edge, 27 two-electron levels of added O, and of N, F or Cl in an O's place, lay on average 0.60 eV higher in r²SCAN than in the RPA with G₀W₀'s edge, and 0.42 higher in HSE06 (20 and 14% of G₀W₀'s gap). DD-PBE0's and HISS's differed from the RPA's by 2 and 4% of it (root mean squares). No energy or level of this defect in an amorphous film was compared with a measurement, so those and their trends with composition are unchecked. In crystals, the enthalpies of making ZnCl₂, GaCl₃ and InCl₃ from their metals' oxides and Cl₂, with O₂ given off, were compared with measured ones, at 298 K and with r²SCAN's harmonic modes. HSE06's were 0.06 eV off for each Cl (a root mean square; 25% of these small enthalpies), within our bar of 0.2 eV, r²SCAN's 28%, DD-PBE0's 24% and HISS's 9%. HSE06's changes between metals were off by 12% of the measured changes, within our bar of 50%. None has dispersion, which would lower these open crystals, so errors may cancel there. HSE06's gap of amorphous InGaZnO₄ is 21% under measured ones, and DD-PBE0's and HISS's are 8 to 9% over."], "members": [{"member": "cell 1, site 108 (Ga3)", "note": "Its charges' forms lie 2.2 Å apart. A form of it settled lower while its hops were searched.", "r²SCAN": 0.01, "HSE06": -0.21, "DD-PBE0": -0.7, "HISS": -0.5, "HSE06, relaxed": -0.24}, {"member": "cell 2, site 148 (Ga3)", "r²SCAN": 0.29, "HSE06": 0.04, "DD-PBE0": -0.46, "HISS": -0.25, "HSE06, relaxed": 0.02}, {"member": "cell 3, site 104 (Ga3)", "note": "A form of it settled lower while its hops were searched.", "r²SCAN": 0.37, "HSE06": 0.17, "DD-PBE0": -0.29, "HISS": -0.03, "HSE06, relaxed": 0.14}, {"member": "cell 4, site 93 (Ga4)", "r²SCAN": 0.19, "HSE06": -0.06, "DD-PBE0": -0.57, "HISS": -0.39, "HSE06, relaxed": -0.08}, {"member": "cell 5, site 136 (Ga3)", "r²SCAN": 0.34, "HSE06": 0.0, "DD-PBE0": -0.57, "HISS": -0.5, "HSE06, relaxed": -0.03}, {"member": "cell 6, site 126 (Ga3)", "note": "Its charges' forms lie 3.2 Å apart. A form of it settled lower while its hops were searched.", "r²SCAN": -0.07, "HSE06": -0.3, "DD-PBE0": -0.78, "HISS": -0.53, "HSE06, relaxed": -0.35}, {"member": "cell 7, site 179 (Ga3)", "note": "A form of it settled lower while its hops were searched.", "r²SCAN": 0.45, "HSE06": 0.19, "DD-PBE0": -0.36, "HISS": -0.24, "HSE06, relaxed": 0.17}, {"member": "cell 8, site 156 (Ga3)", "note": "A form of it settled lower while its hops were searched.", "r²SCAN": 0.49, "HSE06": 0.26, "DD-PBE0": -0.26, "HISS": -0.05, "HSE06, relaxed": 0.23}], "agreement": {"margin": 0.05, "all methods": {"on_each_member's_sign": {"agree": 1, "disagree": 6, "too_close_to_tell": 1}, "on_each_pair's_order": {"agree": 18, "disagree": 2, "too_close_to_tell": 8}}, "HSE06 against r²SCAN": {"on_each_member's_sign": {"agree": 4, "disagree": 1, "too_close_to_tell": 3}, "on_each_pair's_order": {"agree": 24, "disagree": 0, "too_close_to_tell": 4}, "mean_difference": -0.247, "mean_absolute_difference_as_percent_of_the_mean_size": 89.6, "mean_absolute_difference_in_changes_between_members_as_percent_of_their_mean_size": 18.8}, "DD-PBE0 against r²SCAN": {"on_each_member's_sign": {"agree": 1, "disagree": 6, "too_close_to_tell": 1}, "on_each_pair's_order": {"agree": 22, "disagree": 1, "too_close_to_tell": 5}, "mean_difference": -0.757, "mean_absolute_difference_as_percent_of_the_mean_size": 274.2, "mean_absolute_difference_in_changes_between_members_as_percent_of_their_mean_size": 35.8}, "HISS against r²SCAN": {"on_each_member's_sign": {"agree": 1, "disagree": 4, "too_close_to_tell": 3}, "on_each_pair's_order": {"agree": 18, "disagree": 2, "too_close_to_tell": 8}, "mean_difference": -0.57, "mean_absolute_difference_as_percent_of_the_mean_size": 206.3, "mean_absolute_difference_in_changes_between_members_as_percent_of_their_mean_size": 66.2}, "HSE06, relaxed against r²SCAN": {"on_each_member's_sign": {"agree": 4, "disagree": 1, "too_close_to_tell": 3}, "on_each_pair's_order": {"agree": 23, "disagree": 0, "too_close_to_tell": 5}, "mean_difference": -0.276, "mean_absolute_difference_as_percent_of_the_mean_size": 100.0, "mean_absolute_difference_in_changes_between_members_as_percent_of_their_mean_size": 17.7}}}, {"quantity": "the formation energy at charge +1, in eV", "methods_and_checks": ["Plane-wave PAW DFT in our DFT code, in periodic amorphous cells of about 72 metal atoms that a learned potential quenched and r²SCAN relaxed. r²SCAN found the structures, and the hybrids are single points there. DD-PBE0 has 1/ε∞ of exact exchange, and HISS is a double range-separated hybrid. Each site is an O that was chosen at random, apart from its cell's others. \"HSE06, relaxed\" is no single point, but has each structure converged again in HSE06. At each charge DFT relaxed starting structures about the site. Where a first round of those gave a form of the wanted sort, with an even number of electrons, a learned potential proposed more. The lowest form of that sort was taken, which needn't be the lowest in the cell. Where hops were searched, it then settled, step by step, into any lower minimum that it reaches with its charge kept, either over less than 0.2 eV or, if that minimum is no hop away, by a way no higher than its lowest hop. The film wasn't annealed about it. At +1 it's the ion Cl⁻ at the chosen O's site, or within 2.5 Å of it. At −1, r²SCAN searched for a form that traps two further electrons on metals, of which one lies within 4.2 Å of that site or of the ion. Where there is none, or the level (+1/−1) lies over the conduction edge, it's a shallow donor as far as this search shows, and any such trap is at most metastable. Its starts had the ion at or beside its site, so that form and level are for an ion that has had no time to diffuse away. Parting into a neutral vacancy and a distant ion is often lower, and is estimated apart, where both were calculated. That adds the vacancy's formation energy to that of the added ion that is its cell's lowest in r²SCAN, with no interaction or barrier. Charge 0 wasn't searched, since all three traps of one electron that we tested gave it to the band in a larger cell. A formation energy has the Fermi level at the same method's conduction edge, counts Cl from ½Cl₂ and O from ½O₂ at rest, and has Kumagai and Oba's correction for a charge's images. A level (q/q′) is the Fermi level at which those charges' lowest forms tie. Unless they say otherwise, levels are counted from the same method's conduction edge in the perfect cell, with its atoms at rest, so a positive one is in the band. The valence edge is that cell's highest filled level, and a level under it means that the holes would rather be in the band. Two charges' forms may lie at different places, and what is calculated from both then includes the energy of that move. A site that has no such form, as one that traps nothing, has no value. At 30 sites of ten such defects in three compositions, r²SCAN's search was repeated with up to twice the starts and other random shakes. Of their 55 forms, 51 kept their energy within 0.05 eV. The other four differed by 0.3 to 0.5 eV (20 to 35% of r²SCAN's mean gap), two each way, so a search can miss a lower form. The two that fell were among the five traps beside F or Cl, so the level (+1/−1) may well be too high, there by 0.15 eV. In cells four times as large, relaxed again in r²SCAN at the lower cutoff and with no new search, 55 formation energies moved by 0.13 eV, and 39 levels by 0.12 (root mean squares; both about 9% of that gap). Those of charged added O, of two holes and of two trapped electrons moved by up to 0.5. At the same structures, 16 r²SCAN levels differed in VASP by 0.04 eV, and 47 formation energies by 0.08 (root mean squares; 3 and 6% of that gap). At 15 sites this defect's formation energy at +1 was higher there, by 0.13 eV (9%) on average, for a reason that we haven't traced. From each method's conduction edge, 27 two-electron levels of added O, and of N, F or Cl in an O's place, lay on average 0.60 eV higher in r²SCAN than in the RPA with G₀W₀'s edge, and 0.42 higher in HSE06 (20 and 14% of G₀W₀'s gap). DD-PBE0's and HISS's differed from the RPA's by 2 and 4% of it (root mean squares). No energy or level of this defect in an amorphous film was compared with a measurement, so those and their trends with composition are unchecked. In crystals, the enthalpies of making ZnCl₂, GaCl₃ and InCl₃ from their metals' oxides and Cl₂, with O₂ given off, were compared with measured ones, at 298 K and with r²SCAN's harmonic modes. HSE06's were 0.06 eV off for each Cl (a root mean square; 25% of these small enthalpies), within our bar of 0.2 eV, r²SCAN's 28%, DD-PBE0's 24% and HISS's 9%. HSE06's changes between metals were off by 12% of the measured changes, within our bar of 50%. None has dispersion, which would lower these open crystals, so errors may cancel there. HSE06's gap of amorphous InGaZnO₄ is 21% under measured ones, and DD-PBE0's and HISS's are 8 to 9% over."], "members": [{"member": "cell 1, site 108 (Ga3)", "note": "A form of it settled lower while its hops were searched.", "r²SCAN": 2.89, "HSE06": 3.24, "DD-PBE0": 3.75, "HISS": 3.75, "HSE06, relaxed": 3.26}, {"member": "cell 2, site 148 (Ga3)", "r²SCAN": 3.37, "HSE06": 3.79, "DD-PBE0": 4.34, "HISS": 4.38, "HSE06, relaxed": 3.81}, {"member": "cell 3, site 104 (Ga3)", "note": "A form of it settled lower while its hops were searched.", "r²SCAN": 4.07, "HSE06": 4.35, "DD-PBE0": 4.8, "HISS": 4.66, "HSE06, relaxed": 4.37}, {"member": "cell 4, site 93 (Ga4)", "note": "Its own metals are Ga3.", "r²SCAN": 2.83, "HSE06": 3.21, "DD-PBE0": 3.73, "HISS": 3.71, "HSE06, relaxed": 3.22}, {"member": "cell 5, site 136 (Ga3)", "r²SCAN": 2.83, "HSE06": 3.21, "DD-PBE0": 3.74, "HISS": 3.79, "HSE06, relaxed": 3.24}, {"member": "cell 6, site 126 (Ga3)", "note": "A form of it settled lower while its hops were searched.", "r²SCAN": 3.29, "HSE06": 3.52, "DD-PBE0": 3.92, "HISS": 3.64, "HSE06, relaxed": 3.6}, {"member": "cell 7, site 179 (Ga3)", "note": "Its own metals are Ga2. A form of it settled lower while its hops were searched.", "r²SCAN": 2.97, "HSE06": 3.39, "DD-PBE0": 3.96, "HISS": 4.06, "HSE06, relaxed": 3.39}, {"member": "cell 8, site 156 (Ga3)", "note": "Its own metals are Ga2. A form of it settled lower while its hops were searched.", "r²SCAN": 2.82, "HSE06": 3.22, "DD-PBE0": 3.75, "HISS": 3.74, "HSE06, relaxed": 3.24}], "agreement": {"margin": 0.05, "all methods": {"on_each_member's_sign": {"agree": 8, "disagree": 0}, "on_each_pair's_order": {"agree": 17, "disagree": 5, "too_close_to_tell": 6}}, "HSE06 against r²SCAN": {"on_each_member's_sign": {"agree": 8, "disagree": 0}, "on_each_pair's_order": {"agree": 22, "disagree": 0, "too_close_to_tell": 6}, "mean_difference": 0.357, "mean_absolute_difference_as_percent_of_the_mean_size": 11.4, "mean_absolute_difference_in_changes_between_members_as_percent_of_their_mean_size": 16.9}, "DD-PBE0 against r²SCAN": {"on_each_member's_sign": {"agree": 8, "disagree": 0}, "on_each_pair's_order": {"agree": 21, "disagree": 0, "too_close_to_tell": 7}, "mean_difference": 0.865, "mean_absolute_difference_as_percent_of_the_mean_size": 27.6, "mean_absolute_difference_in_changes_between_members_as_percent_of_their_mean_size": 30.5}, "HISS against r²SCAN": {"on_each_member's_sign": {"agree": 8, "disagree": 0}, "on_each_pair's_order": {"agree": 17, "disagree": 5, "too_close_to_tell": 6}, "mean_difference": 0.832, "mean_absolute_difference_as_percent_of_the_mean_size": 26.6, "mean_absolute_difference_in_changes_between_members_as_percent_of_their_mean_size": 59.0}, "HSE06, relaxed against r²SCAN": {"on_each_member's_sign": {"agree": 8, "disagree": 0}, "on_each_pair's_order": {"agree": 22, "disagree": 0, "too_close_to_tell": 6}, "mean_difference": 0.383, "mean_absolute_difference_as_percent_of_the_mean_size": 12.2, "mean_absolute_difference_in_changes_between_members_as_percent_of_their_mean_size": 13.2}}}, {"quantity": "the formation energy at charge −1, in eV", "methods_and_checks": ["Plane-wave PAW DFT in our DFT code, in periodic amorphous cells of about 72 metal atoms that a learned potential quenched and r²SCAN relaxed. r²SCAN found the structures, and the hybrids are single points there. DD-PBE0 has 1/ε∞ of exact exchange, and HISS is a double range-separated hybrid. Each site is an O that was chosen at random, apart from its cell's others. \"HSE06, relaxed\" is no single point, but has each structure converged again in HSE06. At each charge DFT relaxed starting structures about the site. Where a first round of those gave a form of the wanted sort, with an even number of electrons, a learned potential proposed more. The lowest form of that sort was taken, which needn't be the lowest in the cell. Where hops were searched, it then settled, step by step, into any lower minimum that it reaches with its charge kept, either over less than 0.2 eV or, if that minimum is no hop away, by a way no higher than its lowest hop. The film wasn't annealed about it. At +1 it's the ion Cl⁻ at the chosen O's site, or within 2.5 Å of it. At −1, r²SCAN searched for a form that traps two further electrons on metals, of which one lies within 4.2 Å of that site or of the ion. Where there is none, or the level (+1/−1) lies over the conduction edge, it's a shallow donor as far as this search shows, and any such trap is at most metastable. Its starts had the ion at or beside its site, so that form and level are for an ion that has had no time to diffuse away. Parting into a neutral vacancy and a distant ion is often lower, and is estimated apart, where both were calculated. That adds the vacancy's formation energy to that of the added ion that is its cell's lowest in r²SCAN, with no interaction or barrier. Charge 0 wasn't searched, since all three traps of one electron that we tested gave it to the band in a larger cell. A formation energy has the Fermi level at the same method's conduction edge, counts Cl from ½Cl₂ and O from ½O₂ at rest, and has Kumagai and Oba's correction for a charge's images. A level (q/q′) is the Fermi level at which those charges' lowest forms tie. Unless they say otherwise, levels are counted from the same method's conduction edge in the perfect cell, with its atoms at rest, so a positive one is in the band. The valence edge is that cell's highest filled level, and a level under it means that the holes would rather be in the band. Two charges' forms may lie at different places, and what is calculated from both then includes the energy of that move. A site that has no such form, as one that traps nothing, has no value. At 30 sites of ten such defects in three compositions, r²SCAN's search was repeated with up to twice the starts and other random shakes. Of their 55 forms, 51 kept their energy within 0.05 eV. The other four differed by 0.3 to 0.5 eV (20 to 35% of r²SCAN's mean gap), two each way, so a search can miss a lower form. The two that fell were among the five traps beside F or Cl, so the level (+1/−1) may well be too high, there by 0.15 eV. In cells four times as large, relaxed again in r²SCAN at the lower cutoff and with no new search, 55 formation energies moved by 0.13 eV, and 39 levels by 0.12 (root mean squares; both about 9% of that gap). Those of charged added O, of two holes and of two trapped electrons moved by up to 0.5. At the same structures, 16 r²SCAN levels differed in VASP by 0.04 eV, and 47 formation energies by 0.08 (root mean squares; 3 and 6% of that gap). At 15 sites this defect's formation energy at +1 was higher there, by 0.13 eV (9%) on average, for a reason that we haven't traced. From each method's conduction edge, 27 two-electron levels of added O, and of N, F or Cl in an O's place, lay on average 0.60 eV higher in r²SCAN than in the RPA with G₀W₀'s edge, and 0.42 higher in HSE06 (20 and 14% of G₀W₀'s gap). DD-PBE0's and HISS's differed from the RPA's by 2 and 4% of it (root mean squares). No energy or level of this defect in an amorphous film was compared with a measurement, so those and their trends with composition are unchecked. In crystals, the enthalpies of making ZnCl₂, GaCl₃ and InCl₃ from their metals' oxides and Cl₂, with O₂ given off, were compared with measured ones, at 298 K and with r²SCAN's harmonic modes. HSE06's were 0.06 eV off for each Cl (a root mean square; 25% of these small enthalpies), within our bar of 0.2 eV, r²SCAN's 28%, DD-PBE0's 24% and HISS's 9%. HSE06's changes between metals were off by 12% of the measured changes, within our bar of 50%. None has dispersion, which would lower these open crystals, so errors may cancel there. HSE06's gap of amorphous InGaZnO₄ is 21% under measured ones, and DD-PBE0's and HISS's are 8 to 9% over."], "members": [{"member": "cell 1, site 108 (Ga3)", "note": "Its own metals are Ga.", "r²SCAN": 2.92, "HSE06": 2.82, "DD-PBE0": 2.35, "HISS": 2.74, "HSE06, relaxed": 2.79}, {"member": "cell 2, site 148 (Ga3)", "note": "Its own metals are Ga.", "r²SCAN": 3.95, "HSE06": 3.87, "DD-PBE0": 3.42, "HISS": 3.88, "HSE06, relaxed": 3.84}, {"member": "cell 3, site 104 (Ga3)", "note": "Its own metals are Ga4.", "r²SCAN": 4.81, "HSE06": 4.69, "DD-PBE0": 4.22, "HISS": 4.6, "HSE06, relaxed": 4.66}, {"member": "cell 4, site 93 (Ga4)", "note": "Its own metals are Ga2.", "r²SCAN": 3.21, "HSE06": 3.09, "DD-PBE0": 2.59, "HISS": 2.94, "HSE06, relaxed": 3.05}, {"member": "cell 5, site 136 (Ga3)", "note": "Its own metals are Ga.", "r²SCAN": 3.5, "HSE06": 3.21, "DD-PBE0": 2.61, "HISS": 2.8, "HSE06, relaxed": 3.19}, {"member": "cell 6, site 126 (Ga3)", "note": "Its own metals are Ga.", "r²SCAN": 3.15, "HSE06": 2.93, "DD-PBE0": 2.36, "HISS": 2.57, "HSE06, relaxed": 2.91}, {"member": "cell 7, site 179 (Ga3)", "note": "Its own metals are Ga2. ", "r²SCAN": 3.86, "HSE06": 3.77, "DD-PBE0": 3.24, "HISS": 3.58, "HSE06, relaxed": 3.73}, {"member": "cell 8, site 156 (Ga3)", "note": "Its own metals are Ga2.", "r²SCAN": 3.8, "HSE06": 3.74, "DD-PBE0": 3.24, "HISS": 3.65, "HSE06, relaxed": 3.71}], "agreement": {"margin": 0.05, "all methods": {"on_each_member's_sign": {"agree": 8, "disagree": 0}, "on_each_pair's_order": {"agree": 25, "disagree": 3}}, "HSE06 against r²SCAN": {"on_each_member's_sign": {"agree": 8, "disagree": 0}, "on_each_pair's_order": {"agree": 27, "disagree": 0, "too_close_to_tell": 1}, "mean_difference": -0.135, "mean_absolute_difference_as_percent_of_the_mean_size": 3.7, "mean_absolute_difference_in_changes_between_members_as_percent_of_their_mean_size": 12.4}, "DD-PBE0 against r²SCAN": {"on_each_member's_sign": {"agree": 8, "disagree": 0}, "on_each_pair's_order": {"agree": 25, "disagree": 0, "too_close_to_tell": 3}, "mean_difference": -0.646, "mean_absolute_difference_as_percent_of_the_mean_size": 17.7, "mean_absolute_difference_in_changes_between_members_as_percent_of_their_mean_size": 19.8}, "HISS against r²SCAN": {"on_each_member's_sign": {"agree": 8, "disagree": 0}, "on_each_pair's_order": {"agree": 25, "disagree": 3}, "mean_difference": -0.305, "mean_absolute_difference_as_percent_of_the_mean_size": 8.4, "mean_absolute_difference_in_changes_between_members_as_percent_of_their_mean_size": 35.5}, "HSE06, relaxed against r²SCAN": {"on_each_member's_sign": {"agree": 8, "disagree": 0}, "on_each_pair's_order": {"agree": 27, "disagree": 0, "too_close_to_tell": 1}, "mean_difference": -0.165, "mean_absolute_difference_as_percent_of_the_mean_size": 4.5, "mean_absolute_difference_in_changes_between_members_as_percent_of_their_mean_size": 11.8}}}, {"quantity": "the Fermi level at which the ion at charge +1 would take two electrons and part into a neutral vacancy and a distant ion, from the conduction edge, in eV", "methods_and_checks": ["Plane-wave PAW DFT in our DFT code, in periodic amorphous cells of about 72 metal atoms that a learned potential quenched and r²SCAN relaxed. r²SCAN found the structures, and the hybrids are single points there. DD-PBE0 has 1/ε∞ of exact exchange, and HISS is a double range-separated hybrid. Each site is an O that was chosen at random, apart from its cell's others. \"HSE06, relaxed\" is no single point, but has each structure converged again in HSE06. At each charge DFT relaxed starting structures about the site. Where a first round of those gave a form of the wanted sort, with an even number of electrons, a learned potential proposed more. The lowest form of that sort was taken, which needn't be the lowest in the cell. Where hops were searched, it then settled, step by step, into any lower minimum that it reaches with its charge kept, either over less than 0.2 eV or, if that minimum is no hop away, by a way no higher than its lowest hop. The film wasn't annealed about it. At +1 it's the ion Cl⁻ at the chosen O's site, or within 2.5 Å of it. At −1, r²SCAN searched for a form that traps two further electrons on metals, of which one lies within 4.2 Å of that site or of the ion. Where there is none, or the level (+1/−1) lies over the conduction edge, it's a shallow donor as far as this search shows, and any such trap is at most metastable. Its starts had the ion at or beside its site, so that form and level are for an ion that has had no time to diffuse away. Parting into a neutral vacancy and a distant ion is often lower, and is estimated apart, where both were calculated. That adds the vacancy's formation energy to that of the added ion that is its cell's lowest in r²SCAN, with no interaction or barrier. Charge 0 wasn't searched, since all three traps of one electron that we tested gave it to the band in a larger cell. A formation energy has the Fermi level at the same method's conduction edge, counts Cl from ½Cl₂ and O from ½O₂ at rest, and has Kumagai and Oba's correction for a charge's images. A level (q/q′) is the Fermi level at which those charges' lowest forms tie. Unless they say otherwise, levels are counted from the same method's conduction edge in the perfect cell, with its atoms at rest, so a positive one is in the band. The valence edge is that cell's highest filled level, and a level under it means that the holes would rather be in the band. Two charges' forms may lie at different places, and what is calculated from both then includes the energy of that move. A site that has no such form, as one that traps nothing, has no value. At 30 sites of ten such defects in three compositions, r²SCAN's search was repeated with up to twice the starts and other random shakes. Of their 55 forms, 51 kept their energy within 0.05 eV. The other four differed by 0.3 to 0.5 eV (20 to 35% of r²SCAN's mean gap), two each way, so a search can miss a lower form. The two that fell were among the five traps beside F or Cl, so the level (+1/−1) may well be too high, there by 0.15 eV. In cells four times as large, relaxed again in r²SCAN at the lower cutoff and with no new search, 55 formation energies moved by 0.13 eV, and 39 levels by 0.12 (root mean squares; both about 9% of that gap). Those of charged added O, of two holes and of two trapped electrons moved by up to 0.5. At the same structures, 16 r²SCAN levels differed in VASP by 0.04 eV, and 47 formation energies by 0.08 (root mean squares; 3 and 6% of that gap). At 15 sites this defect's formation energy at +1 was higher there, by 0.13 eV (9%) on average, for a reason that we haven't traced. From each method's conduction edge, 27 two-electron levels of added O, and of N, F or Cl in an O's place, lay on average 0.60 eV higher in r²SCAN than in the RPA with G₀W₀'s edge, and 0.42 higher in HSE06 (20 and 14% of G₀W₀'s gap). DD-PBE0's and HISS's differed from the RPA's by 2 and 4% of it (root mean squares). No energy or level of this defect in an amorphous film was compared with a measurement, so those and their trends with composition are unchecked. In crystals, the enthalpies of making ZnCl₂, GaCl₃ and InCl₃ from their metals' oxides and Cl₂, with O₂ given off, were compared with measured ones, at 298 K and with r²SCAN's harmonic modes. HSE06's were 0.06 eV off for each Cl (a root mean square; 25% of these small enthalpies), within our bar of 0.2 eV, r²SCAN's 28%, DD-PBE0's 24% and HISS's 9%. HSE06's changes between metals were off by 12% of the measured changes, within our bar of 50%. None has dispersion, which would lower these open crystals, so errors may cancel there. HSE06's gap of amorphous InGaZnO₄ is 21% under measured ones, and DD-PBE0's and HISS's are 8 to 9% over."], "members": [{"member": "cell 1, site 108 (Ga3)", "note": "A form of it settled lower while its hops were searched.", "r²SCAN": -0.11, "HSE06": -0.35, "DD-PBE0": -0.83, "HISS": -0.64, "HSE06, relaxed": -0.37}, {"member": "cell 2, site 148 (Ga3)", "r²SCAN": -0.19, "HSE06": -0.52, "DD-PBE0": -1.07, "HISS": -0.96, "HSE06, relaxed": -0.54}, {"member": "cell 3, site 104 (Ga3)", "note": "A form of it settled lower while its hops were searched.", "r²SCAN": -0.34, "HSE06": -0.48, "DD-PBE0": -0.92, "HISS": -0.62, "HSE06, relaxed": -0.5}, {"member": "cell 4, site 93 (Ga4)", "r²SCAN": -0.2, "HSE06": -0.46, "DD-PBE0": -0.97, "HISS": -0.82, "HSE06, relaxed": -0.47}, {"member": "cell 5, site 136 (Ga3)", "r²SCAN": 0.04, "HSE06": -0.26, "DD-PBE0": -0.79, "HISS": -0.67, "HSE06, relaxed": -0.28}, {"member": "cell 6, site 126 (Ga3)", "note": "A form of it settled lower while its hops were searched.", "r²SCAN": -0.25, "HSE06": -0.43, "DD-PBE0": -0.88, "HISS": -0.59, "HSE06, relaxed": -0.46}, {"member": "cell 8, site 156 (Ga3)", "note": "A form of it settled lower while its hops were searched.", "r²SCAN": 0.05, "HSE06": -0.21, "DD-PBE0": -0.74, "HISS": -0.57, "HSE06, relaxed": -0.23}], "agreement": {"margin": 0.05, "all methods": {"on_each_member's_sign": {"agree": 5, "disagree": 0, "too_close_to_tell": 2}, "on_each_pair's_order": {"agree": 7, "disagree": 4, "too_close_to_tell": 10}}, "HSE06 against r²SCAN": {"on_each_member's_sign": {"agree": 5, "disagree": 0, "too_close_to_tell": 2}, "on_each_pair's_order": {"agree": 14, "disagree": 1, "too_close_to_tell": 6}, "mean_difference": -0.244, "mean_absolute_difference_as_percent_of_the_mean_size": 144.9, "mean_absolute_difference_in_changes_between_members_as_percent_of_their_mean_size": 45.1}, "DD-PBE0 against r²SCAN": {"on_each_member's_sign": {"agree": 5, "disagree": 0, "too_close_to_tell": 2}, "on_each_pair's_order": {"agree": 12, "disagree": 2, "too_close_to_tell": 7}, "mean_difference": -0.743, "mean_absolute_difference_as_percent_of_the_mean_size": 440.7, "mean_absolute_difference_in_changes_between_members_as_percent_of_their_mean_size": 74.5}, "HISS against r²SCAN": {"on_each_member's_sign": {"agree": 5, "disagree": 0, "too_close_to_tell": 2}, "on_each_pair's_order": {"agree": 7, "disagree": 4, "too_close_to_tell": 10}, "mean_difference": -0.553, "mean_absolute_difference_as_percent_of_the_mean_size": 328.0, "mean_absolute_difference_in_changes_between_members_as_percent_of_their_mean_size": 125.0}, "HSE06, relaxed against r²SCAN": {"on_each_member's_sign": {"agree": 5, "disagree": 0, "too_close_to_tell": 2}, "on_each_pair's_order": {"agree": 14, "disagree": 1, "too_close_to_tell": 6}, "mean_difference": -0.264, "mean_absolute_difference_as_percent_of_the_mean_size": 156.8, "mean_absolute_difference_in_changes_between_members_as_percent_of_their_mean_size": 44.0}}}, {"quantity": "the energy of filling the same site's vacancy from ½Cl₂, from charge 0 to +1, with electrons at the conduction edge, in eV", "methods_and_checks": ["Plane-wave PAW DFT in our DFT code, in periodic amorphous cells of about 72 metal atoms that a learned potential quenched and r²SCAN relaxed. r²SCAN found the structures, and the hybrids are single points there. DD-PBE0 has 1/ε∞ of exact exchange, and HISS is a double range-separated hybrid. Each site is an O that was chosen at random, apart from its cell's others. \"HSE06, relaxed\" is no single point, but has each structure converged again in HSE06. At each charge DFT relaxed starting structures about the site. Where a first round of those gave a form of the wanted sort, with an even number of electrons, a learned potential proposed more. The lowest form of that sort was taken, which needn't be the lowest in the cell. Where hops were searched, it then settled, step by step, into any lower minimum that it reaches with its charge kept, either over less than 0.2 eV or, if that minimum is no hop away, by a way no higher than its lowest hop. The film wasn't annealed about it. At +1 it's the ion Cl⁻ at the chosen O's site, or within 2.5 Å of it. At −1, r²SCAN searched for a form that traps two further electrons on metals, of which one lies within 4.2 Å of that site or of the ion. Where there is none, or the level (+1/−1) lies over the conduction edge, it's a shallow donor as far as this search shows, and any such trap is at most metastable. Its starts had the ion at or beside its site, so that form and level are for an ion that has had no time to diffuse away. Parting into a neutral vacancy and a distant ion is often lower, and is estimated apart, where both were calculated. That adds the vacancy's formation energy to that of the added ion that is its cell's lowest in r²SCAN, with no interaction or barrier. Charge 0 wasn't searched, since all three traps of one electron that we tested gave it to the band in a larger cell. A formation energy has the Fermi level at the same method's conduction edge, counts Cl from ½Cl₂ and O from ½O₂ at rest, and has Kumagai and Oba's correction for a charge's images. A level (q/q′) is the Fermi level at which those charges' lowest forms tie. Unless they say otherwise, levels are counted from the same method's conduction edge in the perfect cell, with its atoms at rest, so a positive one is in the band. The valence edge is that cell's highest filled level, and a level under it means that the holes would rather be in the band. Two charges' forms may lie at different places, and what is calculated from both then includes the energy of that move. A site that has no such form, as one that traps nothing, has no value. At 30 sites of ten such defects in three compositions, r²SCAN's search was repeated with up to twice the starts and other random shakes. Of their 55 forms, 51 kept their energy within 0.05 eV. The other four differed by 0.3 to 0.5 eV (20 to 35% of r²SCAN's mean gap), two each way, so a search can miss a lower form. The two that fell were among the five traps beside F or Cl, so the level (+1/−1) may well be too high, there by 0.15 eV. In cells four times as large, relaxed again in r²SCAN at the lower cutoff and with no new search, 55 formation energies moved by 0.13 eV, and 39 levels by 0.12 (root mean squares; both about 9% of that gap). Those of charged added O, of two holes and of two trapped electrons moved by up to 0.5. At the same structures, 16 r²SCAN levels differed in VASP by 0.04 eV, and 47 formation energies by 0.08 (root mean squares; 3 and 6% of that gap). At 15 sites this defect's formation energy at +1 was higher there, by 0.13 eV (9%) on average, for a reason that we haven't traced. From each method's conduction edge, 27 two-electron levels of added O, and of N, F or Cl in an O's place, lay on average 0.60 eV higher in r²SCAN than in the RPA with G₀W₀'s edge, and 0.42 higher in HSE06 (20 and 14% of G₀W₀'s gap). DD-PBE0's and HISS's differed from the RPA's by 2 and 4% of it (root mean squares). No energy or level of this defect in an amorphous film was compared with a measurement, so those and their trends with composition are unchecked. In crystals, the enthalpies of making ZnCl₂, GaCl₃ and InCl₃ from their metals' oxides and Cl₂, with O₂ given off, were compared with measured ones, at 298 K and with r²SCAN's harmonic modes. HSE06's were 0.06 eV off for each Cl (a root mean square; 25% of these small enthalpies), within our bar of 0.2 eV, r²SCAN's 28%, DD-PBE0's 24% and HISS's 9%. HSE06's changes between metals were off by 12% of the measured changes, within our bar of 50%. None has dispersion, which would lower these open crystals, so errors may cancel there. HSE06's gap of amorphous InGaZnO₄ is 21% under measured ones, and DD-PBE0's and HISS's are 8 to 9% over."], "members": [{"member": "cell 1, site 108 (Ga3)", "r²SCAN": -0.83, "HSE06": -0.35, "DD-PBE0": 0.01, "HISS": -0.32, "HSE06, relaxed": -0.32}, {"member": "cell 2, site 148 (Ga3)", "r²SCAN": -1.18, "HSE06": -0.48, "DD-PBE0": 0.01, "HISS": -0.16, "HSE06, relaxed": -0.45}, {"member": "cell 3, site 104 (Ga3)", "r²SCAN": -0.16, "HSE06": 0.26, "DD-PBE0": 0.56, "HISS": 0.06, "HSE06, relaxed": 0.29}, {"member": "cell 4, site 93 (Ga4)", "r²SCAN": -1.0, "HSE06": -0.45, "DD-PBE0": -0.05, "HISS": -0.34, "HSE06, relaxed": -0.44}, {"member": "cell 5, site 136 (Ga3)", "r²SCAN": -1.54, "HSE06": -0.94, "DD-PBE0": -0.5, "HISS": -0.72, "HSE06, relaxed": -0.9}, {"member": "cell 6, site 126 (Ga3)", "r²SCAN": -0.37, "HSE06": 0.0, "DD-PBE0": 0.27, "HISS": -0.32, "HSE06, relaxed": 0.06}, {"member": "cell 8, site 156 (Ga3)", "r²SCAN": -1.54, "HSE06": -0.91, "DD-PBE0": -0.44, "HISS": -0.64, "HSE06, relaxed": -0.89}], "agreement": {"margin": 0.05, "all methods": {"on_each_member's_sign": {"agree": 2, "disagree": 2, "too_close_to_tell": 3}, "on_each_pair's_order": {"agree": 14, "disagree": 3, "too_close_to_tell": 4}}, "HSE06 against r²SCAN": {"on_each_member's_sign": {"agree": 5, "disagree": 1, "too_close_to_tell": 1}, "on_each_pair's_order": {"agree": 19, "disagree": 0, "too_close_to_tell": 2}, "mean_difference": 0.536, "mean_absolute_difference_as_percent_of_the_mean_size": 56.6, "mean_absolute_difference_in_changes_between_members_as_percent_of_their_mean_size": 22.4}, "DD-PBE0 against r²SCAN": {"on_each_member's_sign": {"agree": 2, "disagree": 2, "too_close_to_tell": 3}, "on_each_pair's_order": {"agree": 18, "disagree": 1, "too_close_to_tell": 2}, "mean_difference": 0.926, "mean_absolute_difference_as_percent_of_the_mean_size": 97.9, "mean_absolute_difference_in_changes_between_members_as_percent_of_their_mean_size": 38.2}, "HISS against r²SCAN": {"on_each_member's_sign": {"agree": 6, "disagree": 1}, "on_each_pair's_order": {"agree": 14, "disagree": 3, "too_close_to_tell": 4}, "mean_difference": 0.597, "mean_absolute_difference_as_percent_of_the_mean_size": 63.1, "mean_absolute_difference_in_changes_between_members_as_percent_of_their_mean_size": 67.1}, "HSE06, relaxed against r²SCAN": {"on_each_member's_sign": {"agree": 5, "disagree": 2}, "on_each_pair's_order": {"agree": 19, "disagree": 0, "too_close_to_tell": 2}, "mean_difference": 0.567, "mean_absolute_difference_as_percent_of_the_mean_size": 60.0, "mean_absolute_difference_in_changes_between_members_as_percent_of_their_mean_size": 20.9}}}, {"quantity": "the energy of filling the same site's vacancy from ½Cl₂, from charge +2 to +1, with electrons at the conduction edge, in eV", "methods_and_checks": ["Plane-wave PAW DFT in our DFT code, in periodic amorphous cells of about 72 metal atoms that a learned potential quenched and r²SCAN relaxed. r²SCAN found the structures, and the hybrids are single points there. DD-PBE0 has 1/ε∞ of exact exchange, and HISS is a double range-separated hybrid. Each site is an O that was chosen at random, apart from its cell's others. \"HSE06, relaxed\" is no single point, but has each structure converged again in HSE06. At each charge DFT relaxed starting structures about the site. Where a first round of those gave a form of the wanted sort, with an even number of electrons, a learned potential proposed more. The lowest form of that sort was taken, which needn't be the lowest in the cell. Where hops were searched, it then settled, step by step, into any lower minimum that it reaches with its charge kept, either over less than 0.2 eV or, if that minimum is no hop away, by a way no higher than its lowest hop. The film wasn't annealed about it. At +1 it's the ion Cl⁻ at the chosen O's site, or within 2.5 Å of it. At −1, r²SCAN searched for a form that traps two further electrons on metals, of which one lies within 4.2 Å of that site or of the ion. Where there is none, or the level (+1/−1) lies over the conduction edge, it's a shallow donor as far as this search shows, and any such trap is at most metastable. Its starts had the ion at or beside its site, so that form and level are for an ion that has had no time to diffuse away. Parting into a neutral vacancy and a distant ion is often lower, and is estimated apart, where both were calculated. That adds the vacancy's formation energy to that of the added ion that is its cell's lowest in r²SCAN, with no interaction or barrier. Charge 0 wasn't searched, since all three traps of one electron that we tested gave it to the band in a larger cell. A formation energy has the Fermi level at the same method's conduction edge, counts Cl from ½Cl₂ and O from ½O₂ at rest, and has Kumagai and Oba's correction for a charge's images. A level (q/q′) is the Fermi level at which those charges' lowest forms tie. Unless they say otherwise, levels are counted from the same method's conduction edge in the perfect cell, with its atoms at rest, so a positive one is in the band. The valence edge is that cell's highest filled level, and a level under it means that the holes would rather be in the band. Two charges' forms may lie at different places, and what is calculated from both then includes the energy of that move. A site that has no such form, as one that traps nothing, has no value. At 30 sites of ten such defects in three compositions, r²SCAN's search was repeated with up to twice the starts and other random shakes. Of their 55 forms, 51 kept their energy within 0.05 eV. The other four differed by 0.3 to 0.5 eV (20 to 35% of r²SCAN's mean gap), two each way, so a search can miss a lower form. The two that fell were among the five traps beside F or Cl, so the level (+1/−1) may well be too high, there by 0.15 eV. In cells four times as large, relaxed again in r²SCAN at the lower cutoff and with no new search, 55 formation energies moved by 0.13 eV, and 39 levels by 0.12 (root mean squares; both about 9% of that gap). Those of charged added O, of two holes and of two trapped electrons moved by up to 0.5. At the same structures, 16 r²SCAN levels differed in VASP by 0.04 eV, and 47 formation energies by 0.08 (root mean squares; 3 and 6% of that gap). At 15 sites this defect's formation energy at +1 was higher there, by 0.13 eV (9%) on average, for a reason that we haven't traced. From each method's conduction edge, 27 two-electron levels of added O, and of N, F or Cl in an O's place, lay on average 0.60 eV higher in r²SCAN than in the RPA with G₀W₀'s edge, and 0.42 higher in HSE06 (20 and 14% of G₀W₀'s gap). DD-PBE0's and HISS's differed from the RPA's by 2 and 4% of it (root mean squares). No energy or level of this defect in an amorphous film was compared with a measurement, so those and their trends with composition are unchecked. In crystals, the enthalpies of making ZnCl₂, GaCl₃ and InCl₃ from their metals' oxides and Cl₂, with O₂ given off, were compared with measured ones, at 298 K and with r²SCAN's harmonic modes. HSE06's were 0.06 eV off for each Cl (a root mean square; 25% of these small enthalpies), within our bar of 0.2 eV, r²SCAN's 28%, DD-PBE0's 24% and HISS's 9%. HSE06's changes between metals were off by 12% of the measured changes, within our bar of 50%. None has dispersion, which would lower these open crystals, so errors may cancel there. HSE06's gap of amorphous InGaZnO₄ is 21% under measured ones, and DD-PBE0's and HISS's are 8 to 9% over."], "members": [{"member": "cell 1, site 108 (Ga3)", "r²SCAN": -3.34, "HSE06": -3.4, "DD-PBE0": -4.12, "HISS": -4.19, "HSE06, relaxed": -3.42}, {"member": "cell 2, site 148 (Ga3)", "r²SCAN": -3.46, "HSE06": -3.32, "DD-PBE0": -3.87, "HISS": -3.79, "HSE06, relaxed": -3.34}, {"member": "cell 3, site 104 (Ga3)", "r²SCAN": -0.88, "HSE06": -0.89, "DD-PBE0": -1.6, "HISS": -1.66, "HSE06, relaxed": -0.91}, {"member": "cell 4, site 93 (Ga4)", "r²SCAN": -1.81, "HSE06": -1.66, "DD-PBE0": -2.19, "HISS": -1.96, "HSE06, relaxed": -1.7}, {"member": "cell 5, site 136 (Ga3)", "r²SCAN": -2.34, "HSE06": -2.29, "DD-PBE0": -2.96, "HISS": -2.99, "HSE06, relaxed": -2.31}, {"member": "cell 6, site 126 (Ga3)", "r²SCAN": -2.63, "HSE06": -2.69, "DD-PBE0": -3.42, "HISS": -3.62, "HSE06, relaxed": -2.75}, {"member": "cell 8, site 156 (Ga3)", "r²SCAN": -2.21, "HSE06": -2.15, "DD-PBE0": -2.76, "HISS": -2.72, "HSE06, relaxed": -2.17}], "agreement": {"margin": 0.05, "all methods": {"on_each_member's_sign": {"agree": 7, "disagree": 0}, "on_each_pair's_order": {"agree": 20, "disagree": 1}}, "HSE06 against r²SCAN": {"on_each_member's_sign": {"agree": 7, "disagree": 0}, "on_each_pair's_order": {"agree": 20, "disagree": 1}, "mean_difference": 0.0386, "mean_absolute_difference_as_percent_of_the_mean_size": 3.2, "mean_absolute_difference_in_changes_between_members_as_percent_of_their_mean_size": 9.8}, "DD-PBE0 against r²SCAN": {"on_each_member's_sign": {"agree": 7, "disagree": 0}, "on_each_pair's_order": {"agree": 20, "disagree": 1}, "mean_difference": -0.607, "mean_absolute_difference_as_percent_of_the_mean_size": 25.5, "mean_absolute_difference_in_changes_between_members_as_percent_of_their_mean_size": 19.1}, "HISS against r²SCAN": {"on_each_member's_sign": {"agree": 7, "disagree": 0}, "on_each_pair's_order": {"agree": 20, "disagree": 1}, "mean_difference": -0.609, "mean_absolute_difference_as_percent_of_the_mean_size": 25.6, "mean_absolute_difference_in_changes_between_members_as_percent_of_their_mean_size": 34.1}, "HSE06, relaxed against r²SCAN": {"on_each_member's_sign": {"agree": 7, "disagree": 0}, "on_each_pair's_order": {"agree": 20, "disagree": 1}, "mean_difference": 0.01, "mean_absolute_difference_as_percent_of_the_mean_size": 3.2, "mean_absolute_difference_in_changes_between_members_as_percent_of_their_mean_size": 10.4}}}, {"quantity": "the barrier of the lowest hop found at charge +1 (Cl moves to another place), in eV", "methods_and_checks": ["Plane-wave PAW DFT in our DFT code, in periodic amorphous cells of about 72 metal atoms that a learned potential quenched and r²SCAN relaxed. r²SCAN found the structures, and the hybrids are single points there. DD-PBE0 has 1/ε∞ of exact exchange, and HISS is a double range-separated hybrid. Each site is an O that was chosen at random, apart from its cell's others. \"HSE06, relaxed\" is no single point, but has each structure converged again in HSE06. At each charge DFT relaxed starting structures about the site. Where a first round of those gave a form of the wanted sort, with an even number of electrons, a learned potential proposed more. The lowest form of that sort was taken, which needn't be the lowest in the cell. Where hops were searched, it then settled, step by step, into any lower minimum that it reaches with its charge kept, either over less than 0.2 eV or, if that minimum is no hop away, by a way no higher than its lowest hop. The film wasn't annealed about it. At +1 it's the ion Cl⁻ at the chosen O's site, or within 2.5 Å of it. At −1, r²SCAN searched for a form that traps two further electrons on metals, of which one lies within 4.2 Å of that site or of the ion. Where there is none, or the level (+1/−1) lies over the conduction edge, it's a shallow donor as far as this search shows, and any such trap is at most metastable. Its starts had the ion at or beside its site, so that form and level are for an ion that has had no time to diffuse away. Parting into a neutral vacancy and a distant ion is often lower, and is estimated apart, where both were calculated. That adds the vacancy's formation energy to that of the added ion that is its cell's lowest in r²SCAN, with no interaction or barrier. Charge 0 wasn't searched, since all three traps of one electron that we tested gave it to the band in a larger cell. A hop moves the defect by over 1.5 Å, or changes which anions are bonded to each other. It keeps its charge all the way, and in r²SCAN has a barrier back of at least 0.15 eV. Ways on which the charge leaves for a band weren't aimed at, and don't count. A move of under 2.5 Å counts only if the ion both loses a metal and gains one. Changing places with an O was hardly searched. A hop may only cross the void that it's in, and leaving that can take several times as much, so the lowest doesn't show how mobile it is. Its hops were aimed at places between the film's atoms. Most leave its own site vacant, though an O may move in. Those by way of a second vacancy, which may be far lower, weren't searched. A hop's barrier is r²SCAN's highest saddle over the start, with no zero-point energy or correction for images. Where it has several, those within 0.1 eV of that one were tested too, and some lower ones, as where its prefactor is large. Its rate adds the waiting time over any of them that lengthens the wait by a quarter or more in some method. An untested one may still be the slowest. A rate is along that one way, and counts no time in any minimum but the start. A hop's end may fall further. A single hop may be undone, so these aren't the activation energies of diffusion. A hop is a site's lowest of its sort in r²SCAN, even where the defect would sooner ionise. A site has no value where none of that sort was converged, and may have none where its search suggests a lower one, so those that have one needn't be typical. Nor has it one in a method in which the hop is shallow, with a filled level at its start or a counted saddle over the conduction edge or within 0.3 eV of it. Of a site's hops that end with the same sort of bonds among anions, only the lowest counts, and none does where a lower way was left unjoined. At 14 sites of seven such defects in two compositions, r²SCAN's search was repeated with about twice the starts and paths. Two, of F and Cl in an O's place, found lower starts and hadn't ended. Of the others' 14 lowest barriers, eight stayed within 0.05 eV, and six fell, by 3 to 23%, so a lower hop is often missed. Converged again in cells four times as large, in r²SCAN at the lower cutoff, 13 barriers moved by 0.06 eV (root mean square; 4% of their mean), and one of them by about 20%. Another, which moves 26 atoms, didn't converge there. At the same structures, 94 r²SCAN barriers, none of them O₂'s, differed in VASP by 0.05 eV (root mean square; 4% of their mean), and the oxide ion's by 9%. Against the RPA at the same structures, 131 barriers of F, Cl, N₂ and the oxide ion differed by 8% in r²SCAN, 4% in HSE06, 5% in DD-PBE0 and 14% in HISS (root mean squares, over their mean of 1.3 eV). These defects' prefactors weren't tested, and nor was the harmonic approximation. We know of no measured barrier or rate that is surely this defect's, so these values are unchecked."], "members": [{"member": "cell 1, site 108 (Ga3)", "note": "It starts from a lower form than the first search's, into which it settled.", "r²SCAN": 1.38, "HSE06": 1.37, "DD-PBE0": 1.43, "HISS": 1.53, "HSE06, relaxed": 1.36}, {"member": "cell 2, site 148 (Ga3)", "r²SCAN": 0.5, "HSE06": 0.48, "DD-PBE0": 0.48, "HISS": 0.51, "HSE06, relaxed": 0.48}, {"member": "cell 3, site 104 (Ga3)", "note": "It starts from a lower form than the first search's, into which it settled.", "r²SCAN": 0.26, "HSE06": 0.32, "DD-PBE0": 0.38, "HISS": 0.52, "HSE06, relaxed": 0.32}, {"member": "cell 4, site 93 (Ga4)", "note": "Its own metals are Ga3.", "r²SCAN": 1.76, "HSE06": 1.83, "DD-PBE0": 1.9, "HISS": 2.02, "HSE06, relaxed": 1.84}, {"member": "cell 5, site 136 (Ga3)", "note": "Its defect led to a lower form of the cell. ", "r²SCAN": 2.1, "HSE06": 2.11, "DD-PBE0": 2.17, "HISS": 2.3, "HSE06, relaxed": 2.11}, {"member": "cell 6, site 126 (Ga3)", "note": "It starts from a lower form than the first search's, into which it settled.", "r²SCAN": 1.46, "HSE06": 1.55, "DD-PBE0": 1.64, "HISS": 1.86, "HSE06, relaxed": 1.55}, {"member": "cell 7, site 179 (Ga3)", "note": "Its own metals are Ga2. It starts from a lower form than the first search's, into which it settled.", "r²SCAN": 1.06, "HSE06": 1.0, "DD-PBE0": 0.98, "HISS": 0.9, "HSE06, relaxed": 1.01}, {"member": "cell 8, site 156 (Ga3)", "note": "Its own metals are Ga2. It starts from a lower form than the first search's, into which it settled.", "r²SCAN": 1.07, "HSE06": 1.12, "DD-PBE0": 1.12, "HISS": 1.17, "HSE06, relaxed": 1.12}], "agreement": {"margin": 0.05, "all methods": {"on_each_member's_sign": {"agree": 8, "disagree": 0}, "on_each_pair's_order": {"agree": 26, "disagree": 0, "too_close_to_tell": 2}}, "HSE06 against r²SCAN": {"on_each_member's_sign": {"agree": 8, "disagree": 0}, "on_each_pair's_order": {"agree": 27, "disagree": 0, "too_close_to_tell": 1}, "mean_difference": 0.0238, "mean_absolute_difference_as_percent_of_the_mean_size": 3.9, "mean_absolute_difference_in_changes_between_members_as_percent_of_their_mean_size": 8.5}, "DD-PBE0 against r²SCAN": {"on_each_member's_sign": {"agree": 8, "disagree": 0}, "on_each_pair's_order": {"agree": 27, "disagree": 0, "too_close_to_tell": 1}, "mean_difference": 0.0637, "mean_absolute_difference_as_percent_of_the_mean_size": 7.4, "mean_absolute_difference_in_changes_between_members_as_percent_of_their_mean_size": 13.8}, "HISS against r²SCAN": {"on_each_member's_sign": {"agree": 8, "disagree": 0}, "on_each_pair's_order": {"agree": 26, "disagree": 0, "too_close_to_tell": 2}, "mean_difference": 0.152, "mean_absolute_difference_as_percent_of_the_mean_size": 16.1, "mean_absolute_difference_in_changes_between_members_as_percent_of_their_mean_size": 27.5}, "HSE06, relaxed against r²SCAN": {"on_each_member's_sign": {"agree": 8, "disagree": 0}, "on_each_pair's_order": {"agree": 27, "disagree": 0, "too_close_to_tell": 1}, "mean_difference": 0.025, "mean_absolute_difference_as_percent_of_the_mean_size": 4.0, "mean_absolute_difference_in_changes_between_members_as_percent_of_their_mean_size": 8.5}}}]}